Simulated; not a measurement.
{"formula": "SrMgF4", "space_group": "P2_1/c", "property": "electric field gradients and quadrupole couplings", "method": {"name": "r²SCAN", "program": "dft", "known_error": "In our tests on 74 crystals, 83 quadrupole couplings of various elements lay typically 10% from the measured ones, and within 25% four times in five, though small ones can be far off."}, "notes": ["The gradients are for atoms at rest. Vzz is the tensor's principal value of largest size. A coupling is the size of eQVzz/h, for the isotope's tabulated quadrupole moment Q (Stone, IAEA, INDC(NDS)-0833, 2021). A site's number counts its element's sites in the structure's order.", "The remaining notes are on the crystal's structure and ground state.", "The gap of a halide in r²SCAN is typically 25 to 35% too narrow, by our tests."], "caution": "The crystal's structure or ground state is in some doubt; see the notes after the results.", "structure": {"cell": {"a": 7.536, "b": 5.562, "c": 7.862, "beta": 101.84}, "sites": [["Sr", "4e", 0.1764, 0.2284, 0.4089], ["Mg", "4e", 0.3339, 0.7269, 0.2031], ["F", "4e", 0.1116, 0.5165, 0.1661], ["F", "4e", 0.1635, 0.5057, 0.639], ["F", "4e", 0.3299, 0.6745, 0.9493], ["F", "4e", 0.4408, 0.0933, 0.7802]], "relaxed_in": "r²SCAN", "starting_structure": "a calculated one from the Alexandria database"}, "values": {"sites": {"Sr": {"Vzz_1e21_V_per_m2": 6.73, "asymmetry": 0.46, "isotope": "87Sr", "quadrupole_coupling_size_MHz": 49.7, "highest_NQR_line_MHz": 8.13}, "Mg": {"Vzz_1e21_V_per_m2": 0.43, "asymmetry": 0.28, "Vzz_axis": "at 75° to its shortest bond (to F)", "isotope": "25Mg", "quadrupole_coupling_size_MHz": 2.07, "highest_NQR_line_MHz": 0.611}, "F1": {"Vzz_1e21_V_per_m2": 1.55, "asymmetry": 0.34}, "F2": {"Vzz_1e21_V_per_m2": 1.53, "asymmetry": 0.56}, "F3": {"Vzz_1e21_V_per_m2": 4.01, "asymmetry": 0.53}, "F4": {"Vzz_1e21_V_per_m2": 3.1, "asymmetry": 0.71}}}, "ground_state": {"method": "r²SCAN", "program": "dft", "energy_above_hull_meV_per_atom": 24, "magnetic_order": "none"}, "notes_on_the_results": {"notes": ["The remaining notes are on the crystal's structure and ground state.", "Another structure of this formula, a measured one (COD 2012071) in space group P2_1, lies 8 meV per atom below the crystal."]}, "run_times": {"this_property": ["r²SCAN single point with electric field gradients (24 atoms, 120 k-points): 8 s on 16 vCPUs (AMD EPYC)."]}}